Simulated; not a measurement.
{"formula": "C7H8N2O3S", "space_group": "P-1", "property": "effective masses", "method": {"name": "r²SCAN+rVV10 without spin–orbit coupling or phonons, as the bare bands' conductivity masses, averaged over each edge's carriers at 300 K", "program": "The DFT code and BoltzTraP2 26.3.1"}, "notes": ["A carrier's mass is the harmonic mean over directions.", "The distance to the next band is the least at one k-point, among the states within 0.1 eV of the edge.", "A density-of-states mass gives the effective density of states at 300 K, and can lie under the conductivity mass where a band isn't parabolic.", "Values are capped at 50 mₑ. A heavier mass is only rough, and the interpolation's noise can make it far too light.", "Coordinates of k are in the reciprocal axes of the conventional cell.", "The remaining notes are on the crystal's structure and ground state.", "In a crystal of molecules, the gap in r²SCAN+rVV10 was typically 35 to 45% narrower than by G₀W₀ in our tests."], "caution": "Some of these results are doubtful; see the notes after them.", "values": {"electron_mass_mₑ": 10, "electron_masses_by_direction_mₑ": {"at 3° from the normal to the bc plane": 4.3, "at 18° from c": 20, "at 18° from the normal to the ac plane": "over 50"}, "electron_density_of_states_mass_mₑ": 9.3, "effective_density_of_conduction_states_at_300_K_per_cm3": 7.1e+20, "conduction_bottom_at": "zone-boundary point k = (0, 0.5, 0)", "distance_to_the_next_conduction_band_eV": 0.01, "hole_mass_mₑ": 10, "hole_masses_by_direction_mₑ": {"at 3° from the normal to the bc plane": 4.3, "at 3° from c": 21, "normal to the ac plane": "over 50"}, "hole_density_of_states_mass_mₑ": 7.9, "effective_density_of_valence_states_at_300_K_per_cm3": 5.5e+20, "valence_top_at": "zone-boundary point k = (0.5, −0.5, 0)", "distance_to_the_next_valence_band_eV": 0.34}, "structure": {"cell": {"a": 3.962, "b": 9.544, "c": 10.401, "alpha": 90.64, "beta": 93.66, "gamma": 91.54}, "sites": [["C", "2i", 0.0308, 0.2295, 0.4205], ["C", "2i", 0.1762, 0.8972, 0.628], ["C", "2i", 0.1885, 0.5767, 0.6948], ["C", "2i", 0.3158, 0.1975, 0.9661], ["C", "2i", 0.3633, 0.3513, 0.7817], ["C", "2i", 0.3594, 0.4441, 0.6855], ["C", "2i", 0.4787, 0.791, 0.2277], ["H", "2i", 0.0113, 0.9867, 0.6334], ["H", "2i", 0.1155, 0.2194, 0.5214], ["H", "2i", 0.1221, 0.2068, 0.1402], ["H", "2i", 0.2488, 0.249, 0.3642], ["H", "2i", 0.2927, 0.8812, 0.7244], ["H", "2i", 0.3218, 0.0462, 0.1012], ["H", "2i", 0.3735, 0.923, 0.5633], ["H", "2i", 0.4768, 0.4167, 0.5976], ["O", "2i", 0.0726, 0.6209, 0.7936], ["O", "2i", 0.1649, 0.6432, 0.5825], ["O", "2i", 0.3321, 0.8271, 0.3217], ["N", "2i", 0.2427, 0.1458, 0.0778], ["N", "2i", 0.4794, 0.1295, 0.8793], ["S", "2i", 0.1892, 0.3704, 0.9282]], "relaxed_in": "r²SCAN+rVV10", "starting_structure": "a measured one from the Crystallography Open Database"}, "ground_state": {"method": "r²SCAN+rVV10", "program": "dft", "energy_above_hull_meV_per_atom": 206, "magnetic_order": "none"}, "notes_on_the_results": {"notes": ["Electrons, whose edge lies at the zone-boundary point k = (0, 0.5, 0): 4.32 mₑ at 3° from the normal to the bc plane, 20.4 at 18° from c and 87 at 18° from the normal to the ac plane, with a harmonic mean of 10.3. Their density-of-states mass, with all bands and valleys, is 9.31 mₑ. At the edge's own wavevector, the next band lies 0.09 eV higher. Among the states within 0.1 eV of the edge, that vertical distance falls to about 0.01 eV.", "Holes, whose edge lies at the zone-boundary point k = (0.5, −0.5, 0): 4.34 mₑ at 3° from the normal to the bc plane, 21.2 at 3° from c and 77 normal to the ac plane, with a harmonic mean of 10.3. Their density-of-states mass, with all bands and valleys, is 7.86 mₑ. At the edge's own wavevector, the next band lies 0.51 eV lower. Among the states within 0.1 eV of the edge, that vertical distance falls to about 0.34 eV.", "HSE06 puts the conduction bottom at Γ, so the electrons' masses may differ from these."], "on_the_method": {"known_error": "We have no test on crystals of molecules or on bands as narrow as its electrons' and holes', whose masses depend strongly on the functional, and whose real carriers often hop as small polarons."}}, "run_times": {"this_property": ["r²SCAN+rVV10 single point with band energies, 5 runs (42 atoms, 24 k-points): from 6 s (bands at 1 k-point) to 22 s (bands at 320 k-points) on 16 vCPUs (AMD EPYC), summing to 84 s.", "BoltzTraP2, band interpolation and Boltzmann transport (42 atoms, 4 bands, 334 irreducible k-points): 3 s on 4 vCPUs (AMD EPYC).", "Together these used 23 vCPU-minutes."]}}